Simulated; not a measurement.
{"formula": "CaLa3Sn12", "space_group": "P4/mmm", "property": "Mössbauer parameters", "of": {"nucleus": "119Sn"}, "method": {"name": "r²SCAN", "program": "dft", "known_error": "In our tests its isomer shifts missed 27 measured ones by 0.12 mm/s on average, and its splittings were typically a quarter off, and too large for tin(II)."}, "notes": ["The parameters are for atoms at rest. Velocities are for the γ ray of 23.87 keV. The splitting has the sign of eQVzz, for the excited level's tabulated quadrupole moment Q of −132 mb (Stone, IAEA, INDC(NDS)-0833, 2021). A site's number counts its element's sites in the structure's order.", "The isomer shift is against CaSnO₃ or SnO₂, from the density at the nucleus by a straight line that is fitted to the measured shifts of 27 sites. How well it ranks similar crystals hasn't been tested.", "Spin–orbit coupling is left out, which can move the gradients at and beside Sn. In our tests it moved some heavy elements' by next to nothing, and Bi's in Bi₂Se₃ by over half.", "The remaining notes are on the crystal's structure and ground state.", "r²SCAN puts grey tin, the reference for Sn, about 0.1 eV per atom too far below white tin, the metal (against the real difference in Mehl et al., arXiv:2010.07168). So a metal's formation energy can be about 0.1 eV too high for each Sn atom, as our fit to measured intermetallics also finds, with a wide scatter. That changes its energy above the hull only where elemental Sn is a competing phase."], "values": {"sites": {"Sn1": {"isomer_shift_mm_per_s": 2.57, "quadrupole_splitting_mm_per_s": -0.87, "Vzz_1e21_V_per_m2": 10.5, "asymmetry": 0, "Vzz_axis": "along c"}, "Sn2": {"isomer_shift_mm_per_s": 2.47, "quadrupole_splitting_mm_per_s": -1.47, "Vzz_1e21_V_per_m2": 17.7, "asymmetry": 0, "Vzz_axis": "along c"}, "Sn3": {"isomer_shift_mm_per_s": 2.48, "quadrupole_splitting_mm_per_s": -1.51, "Vzz_1e21_V_per_m2": 18.2, "asymmetry": 0, "Vzz_axis": "along c"}, "Sn4": {"isomer_shift_mm_per_s": 2.54, "quadrupole_splitting_mm_per_s": -1.27, "Vzz_1e21_V_per_m2": 15.4, "asymmetry": 0.02, "Vzz_axis": "at right angles to c"}, "Sn5": {"isomer_shift_mm_per_s": 2.47, "quadrupole_splitting_mm_per_s": -1.44, "Vzz_1e21_V_per_m2": 17.3, "asymmetry": 0.01, "Vzz_axis": "at right angles to c"}}, "mean_isomer_shift_mm_per_s": 2.5}, "structure": {"cell": {"a": 4.782, "c": 19.159}, "sites": [["Ca", "1a", 0, 0, 0], ["La", "1b", 0, 0, 0.5], ["La", "2g", 0, 0, 0.2498], ["Sn", "1c", 0.5, 0.5, 0], ["Sn", "1d", 0.5, 0.5, 0.5], ["Sn", "2h", 0.5, 0.5, 0.2478], ["Sn", "4i", 0, 0.5, 0.1216], ["Sn", "4i", 0, 0.5, 0.3741]], "relaxed_in": "r²SCAN", "starting_structure": "a calculated one from the Alexandria database"}, "ground_state": {"method": "r²SCAN", "program": "dft", "energy_above_hull_meV_per_atom": 15, "magnetic_order": "none"}, "notes_on_the_results": {"notes": ["By Löwdin's projections, Sn2's valence shell holds 1.52 s and 2.50 p electrons, of which the p orbital along the axis of Vzz holds 0.71 electrons, and the two across it 0.89 each on average; Sn3's valence shell holds 1.52 s and 2.50 p electrons, of which the p orbital along the axis of Vzz holds 0.71 electrons, and the two across it 0.89 each on average; Sn5's valence shell holds 1.52 s and 2.49 p electrons, of which the p orbital along the axis of Vzz holds 0.71 electrons, and the two across it 0.89 each on average. These counts move charge from anions to cations, so they compare only between sites with like neighbours, and to about 0.03 electron. In our tests an imbalance of under 0.2 electron followed the gradient poorly. In a few test crystals an s electron was worth about +3.6 mm/s of shift, and a p electron −0.4."]}, "run_times": {"this_property": ["r²SCAN single point with electric field gradients, 2 runs (16 atoms): 17 s (256 k-points) and 20 s (484 k-points) on 16 vCPUs (AMD EPYC).", "r²SCAN single point (16 atoms, 484 k-points): 31 s on 16 vCPUs (AMD EPYC).", "Together these used 18 vCPU-minutes."]}}